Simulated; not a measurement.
{"formula": "CuZn2(AsO4)2", "space_group": "P-1", "property": "magnetic ground state among collinear orders", "method": {"name": "r²SCAN", "program": "dft", "known_error": "On insulators without a U in our tests, it told rightly whether a magnet has a net moment or is an antiferromagnet in 124 of 135, missed measured ordered moments by 0.4 μB on average, and gave an order to 9 of 22 that really have none."}, "notes": ["The moments are spins alone, and a site's is that within a sphere whose radius is about 0.4 of its atom's shortest bond.", "A label such as O2 counts that element's sites, in the structure's order."], "caution": "Some of these results are doubtful; see the notes after them.", "values": {"magnetic_order": "antiferromagnetic", "kind_of_order_is_decided_in_this_method": true, "net_moment_μB_per_formula_unit": 0.0, "site_moments_μB": {"Cu": [0.69, -0.69], "O2": [0.06, -0.06], "O3": [0.07, -0.07]}, "list_of_orders": [{"order": "the ground state's order (spins opposed in none of the Cu–Cu pairs at 5.07 Å, all at 5.30 Å and none at 6.69 Å)", "energy_meV_per_magnetic_atom": -1.4}, {"order": "spins opposed in none of the Cu–Cu pairs at 5.07 Å, all at 5.30 Å and all at 6.69 Å", "energy_meV_per_magnetic_atom": -1.4}, {"order": "spins opposed in all of the Cu–Cu pairs at 5.07 Å, all at 5.30 Å and all at 6.69 Å", "energy_meV_per_magnetic_atom": -1.2}, {"order": "spins opposed in all of the Cu–Cu pairs at 5.07 Å, all at 5.30 Å and none at 6.69 Å", "energy_meV_per_magnetic_atom": -1.1}, {"order": "parallel spins", "energy_meV_per_magnetic_atom": 0}]}, "structure": {"cell": {"a": 5.072, "b": 5.303, "c": 6.691, "alpha": 69.67, "beta": 86.9, "gamma": 67.95}, "sites": [["Cu", "1a", 0, 0, 0], ["Zn", "2i", 0.2708, 0.2364, 0.3131], ["As", "2i", 0.3638, 0.3602, 0.7751], ["O", "2i", 0.1318, 0.6984, 0.6518], ["O", "2i", 0.2327, 0.2074, 0.0068], ["O", "2i", 0.3166, 0.6284, 0.1664], ["O", "2i", 0.4094, 0.1541, 0.6217]], "relaxed_in": "r²SCAN", "starting_structure": "a measured one from the Crystallography Open Database"}, "ground_state": {"method": "r²SCAN", "program": "dft", "energy_above_hull_meV_per_atom": 0}, "notes_on_the_results": {"notes": ["By their coarse meshes of k-points, the list's energies can be several meV off.", "Spins are parallel out to 5.07 Å, and opposed in all of the Cu–Cu pairs at 5.30 Å and in all at 5.80 Å. The spins form alternating (010) layers, 4.6 Å apart.", "This is the lowest state found from nine collinear starts. The list's distances and energies, per Cu, are from rougher runs with fewer k-points, on the structure relaxed from parallel spins. With the full k-points, and relaxed only where that promised a gain, this state lies 1.4 meV per Cu below parallel spins. The list leaves out further states, from −0.1 up.", "Without a U, the gap in r²SCAN of a compound with moments on an open d shell can be several times too narrow."]}}